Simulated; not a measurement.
{"formula": "C22H27Cl2NPb", "space_group": "C2", "property": "orbital make-up of the electronic states", "method": {"name": "r²SCAN+rVV10, with Löwdin's projections of the states", "program": "our DFT code", "known_error": "In our tests on 61 crystals, our DFT code and VASP agreed within 0.05 eV on a centre and 1 point on a share nine times in ten, but another choice of orbitals often changes a share by 10 to 60% of itself, and typically moves a centre by 0.1 eV, or by 0.3 for an early metal's d and 0.7 for a metal's p."}, "notes": ["Our DFT code projects the states on free atoms' orbitals, made orthogonal by Löwdin's method, and our own script averages over energy, so counts and shares are approximate.", "A shell's centre is the mean energy of the middle 80% of its filled states, over all its element's atoms, and its marks are the means around their 10% and 90% points. Its count includes its share of the bonds, so a formally empty shell has one too.", "What a shell has below the lowest energy that is counted, as in the 2s bands of N, O and F, is left out, so its count can be short.", "Energies are from the valence-band top, and states are counted down to −12 eV, or −17 for Pb 6s. A shell may have gaps between its marks, so its centre is a mean and needn't be a level. Weight in a distant band can pull a mark far out, and the centre too.", "The shares of the highest filled and the lowest empty state are means over any states that are degenerate with them. Those within 0.3 eV can differ, since a flatter band nearby can outweigh that state.", "The rest of the states lies in shells that aren't named, such as most elements' outer s, or in no orbital, as between the atoms.", "These states are calculated without spin–orbit coupling, which would split Pb 6p.", "The remaining notes are on the crystal's structure and ground state.", "Without spin–orbit coupling, the gap in r²SCAN+rVV10 of a halide of Tl or Pb is typically about 10% too narrow."], "values": {"filled_shells": {"N 2p": {"electrons_per_atom": 2.3, "centre_eV": -5.97, "lower_mark_eV": -7.3, "upper_mark_eV": -3.8}, "H 1s": {"electrons_per_atom": 0.7, "centre_eV": -5.08, "lower_mark_eV": -8.9, "upper_mark_eV": -2.7}, "Pb 6s": {"electrons_per_atom": 1.3, "centre_eV": -7.09, "lower_mark_eV": -11.3, "upper_mark_eV": -3.9}, "Pb 6p": {"electrons_per_atom": 1.5, "centre_eV": -1.66, "lower_mark_eV": -5.3, "upper_mark_eV": -0.4}, "C 2p": {"electrons_per_atom": 3.0, "centre_eV": -3.99, "lower_mark_eV": -8.4, "upper_mark_eV": -0.4}, "Cl 3p": {"electrons_per_atom": 5.6, "centre_eV": -0.64, "lower_mark_eV": -1.9, "upper_mark_eV": -0.2}}, "shares_within_0.3_eV_of_the_valence_band_top_percent": {"C 2p": 62, "Cl 3p": 32, "Pb 6p": 2, "H 1s": 1, "the rest": 2}, "shares_within_0.3_eV_of_the_conduction_band_bottom_percent": {"C 2p": 64, "Pb 6s": 12, "H 1s": 4, "Pb 6p": 3, "Cl 3p": 2, "the rest": 14}, "shares_of_the_highest_filled_state_percent": {"C 2p": 64, "Cl 3p": 27, "Pb 6p": 3, "H 1s": 2, "the rest": 3}, "shares_of_the_lowest_empty_state_percent": {"C 2p": 80, "Pb 6p": 7, "Cl 3p": 3, "H 1s": 1, "the rest": 9}}, "structure": {"cell": {"a": 14.528, "b": 9.571, "c": 10.268, "beta": 132.03}, "sites": [["N", "2a", 0, 0.0035, 0], ["H", "2b", 0, 0.0463, 0.5], ["H", "4c", -0.0007, 0.157, 0.1469], ["H", "4c", 0.0363, 0.4642, 0.8461], ["H", "4c", 0.0427, 0.8496, 0.901], ["H", "4c", 0.1136, 0.0229, 0.2728], ["H", "4c", 0.1336, 0.1573, 0.1725], ["H", "4c", 0.1235, 0.5422, 0.1411], ["H", "4c", 0.1383, 0.8481, 0.1342], ["H", "4c", 0.1399, 0.2742, 0.8212], ["H", "4c", 0.1575, 0.4336, 0.5206], ["H", "4c", 0.1619, 0.1774, 0.5305], ["H", "4c", 0.1588, 0.9814, 0.0331], ["H", "4c", 0.1702, 0.6647, 0.9125], ["H", "4c", 0.1916, 0.9274, 0.5939], ["Pb", "2b", 0, 0.6836, 0.5], ["C", "2b", 0, 0.1595, 0.5], ["C", "2b", 0, 0.4507, 0.5], ["C", "4c", 0.0666, 0.0922, 0.1601], ["C", "4c", 0.0892, 0.3778, 0.5137], ["C", "4c", 0.0901, 0.2322, 0.5158], ["C", "4c", 0.0921, 0.9136, 0.0184], ["C", "4c", 0.1193, 0.4154, 0.9633], ["C", "4c", 0.1674, 0.7904, 0.7357], ["C", "4c", 0.1679, 0.4593, 0.1281], ["C", "4c", 0.1774, 0.3087, 0.9493], ["C", "4c", 0.2157, 0.7463, 0.9002], ["C", "4c", 0.2262, 0.8959, 0.7214], ["Cl", "4c", 0.1097, 0.6932, 0.3632]], "relaxed_in": "r²SCAN+rVV10", "starting_structure": "a measured one from the Crystallography Open Database"}, "ground_state": {"method": "r²SCAN+rVV10", "program": "our DFT code", "energy_above_hull_meV_per_atom": 192, "magnetic_order": "none"}, "run_times": {"this_property": ["Our DFT code, r²SCAN+rVV10 single point with density of states (53 atoms, 4×4×4 k-mesh, 8×8×8 k-mesh for the density of states): 3.0 min on 16 vCPUs (AMD EPYC)."]}}